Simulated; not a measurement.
{"property": "capture of carriers at a defect's level", "host": "β-Si₃N₄", "formula": "Si3N4", "space_group": "P6_3/m", "defect": "C on a site of N next to P on a site of Si", "symbol": "C_N–P_Si", "level": "(+1/0)", "lies_on": "site 1 of N's 2 kinds (3 Si at a mean 1.73 Å in the crystal)", "method": "Every value is calculated by DFT, and not measured, in our plane-wave PAW DFT code. Each is under its method's name: the screened hybrid HSE06; DD-r²SCAN, which is r²SCAN with a share of 1/ε∞ = 0.248 of unscreened exact exchange; the middle-range hybrid HISS; or plain r²SCAN, whose gap is too narrow. The cell has 168 sites, on r²SCAN's lattice, with one mean-value k-point and smooth cutoffs centred on 480 eV (HSE06 and HISS) and 510 eV (DD-r²SCAN and r²SCAN). Each charge's start came from a search of many sites, shapes and spins in r²SCAN and HSE06, on an earlier build. HSE06 relaxed those starts. To find two states that a downhill path joins, one charge's structure is then given the other charge and relaxed. Each method relaxed both states at those spins, and followed each along the line through the minima, with closed shells kept unpolarised. Lower electronic states were searched for at both minima's structures, and not at the other points. The points take a looser SCF tolerance than the default, which moved a test's energy by under 0.2 meV. Where the carrier leaves its orbital on the defect, the difference of the two curves is extended as a straight line. Levels have Kumagai and Oba's correction (Phys. Rev. B 89, 195205), and count from that method's own band edges. The ions beyond the cell are added, as a second vibration that a point charge displaces, to the relaxation energies, Huang–Rhys factors, light, barriers and cross-sections. Cross-sections follow Alkauskas, Yan and Van de Walle (Phys. Rev. B 90, 075202), on each method's anharmonic curves. All take HSE06's electron–phonon coupling with the bands within 26 meV of the edge, uncorrected for the cell's charge, and a point charge's Sommerfeld factor at HSE06's harmonic mean mass. That analysis is by our own code. There is no spin–orbit coupling, dispersion term, vibrational entropy or narrowing of the gap by vibrations.", "lab_check": {"result": "This kind missed most of the marks that were set before it was compared with measurements. Only its levels passed. The figures are HSE06's, mostly for Si, Ge and GaN, and no gate oxide or silicon nitride was checked.", "levels": "Passed in HSE06 and DD-r²SCAN, and missed in the other two. 55 of 57 were found, and missed by 0.13 eV on average (10% of the gap), and by up to 0.67. DD-r²SCAN's missed by 0.13, HISS's by 0.18 and r²SCAN's by 0.28. Differences within a host missed by 0.14 eV, which is 90% of their mean size, though those over 0.2 eV had the right sign in 93% of pairs. The only three in oxides (Ga₂O₃ and ZnO) were all about 0.4 eV too shallow (34 to 71% of their depth). HSE06's gaps of GaN and AlN are 8% too narrow, and the other hybrids' 5 to 16% too wide. Oxides' gaps may be further off.", "relaxation_energies": "Missed. 20 were too large by 0.17 eV on average (53% of the measured mean), as an offset and not a factor, and the other hybrids' were larger still. In GaN about 0.07 eV of that comes from how the measured ones are defined. Changes within a host were good to 28%, and those over 0.1 eV had the right sign in 96% of pairs. Ten phonon energies were 37% too low, largely as they leave out the ions beyond the cell.", "light": "Missed. All 16 energies were too low, by 0.45 eV on average (17%; DD-r²SCAN's missed by 12% and HISS's by 11%) and by up to 1.3 in ZnO, though changes over 0.2 eV within a host all had the right sign. Ten widths in GaN were within 11% on average, but their order was unreliable.", "cross_sections": "Missed badly. 30 of 44 got a value. The 16 that release under three times their relaxation energy were off by a median factor of 10, and by up to 10⁵. The other 14 were off by a median factor of about 6,000, and by up to 10¹⁰ or more, nearly all too low, as were all 7 at attractive centres.", "barriers": "Missed. The cross-sections' own had a value for only 11, which missed by 0.02 eV on average, or as much as their size. Of the 16 classical barriers on the curves, 8 were under 0.1 eV, and the rest were 0.12 to 2.3 eV. So a high barrier or a small cross-section here doesn't show that the real capture is slow."}, "known_error": "A random sample, of 69 levels of 25 defects, was repeated in HSE06 in a cell about twice as large, at one k-point. In gaps over 2 eV the levels moved by 0.3% of the gap on average, the relaxation energies by 1.5% of their mean and the barriers by 5% of theirs. In narrower gaps those were 1.3%, 7% and 27%, the last mostly in a few cases. Cross-sections typically moved under twofold, but at worst by over 10⁵ (in Ge). By the later, fuller set of those repeats, about one in nine distances between the minima, and one in seven Huang–Rhys factors, moved by 10% or more. Searching 26 crossings in all coordinates changed their barriers by about 20% of their mean, and lowered 5 by over 0.1 eV. In a small cell, VASP's HSE06 repeated 172 sums of the two relaxation energies to 0.3% of their mean in the wider gaps, and to 0.5% in the narrower. In one more it ended in another electronic state, and was 55% higher. A barrier that rests on an extended curve is rough. Searching 61 defects again, with three times the random moves, found a lower state at 7 of their 183 stable charges (4%).", "definitions": "Q is the mass-weighted distance along the straight line from the higher charge's minimum (x = 0) to the lower's (x = 1). A charge's relaxation energy is its energy at the other's structure above its own minimum. Its phonon energy is from the cell's curvature along Q about that minimum, and its Huang–Rhys factor counts the phonons in its relaxation. A barrier on the curves is the least classical energy at which the two states meet, with the carrier at its band's edge. Tunnelling or a crossing off the line can make a real activation energy far lower, and a repulsive centre's field adds to it. Marcus's is (released − λ)²/4λ, for the mean relaxation energy λ, where the two are within twofold. A capture is inverted if it releases more than the final charge's relaxation energy. Light's energies are vertical ones, between the level and that band's edge. They're given where they lie in the gap and both charges keep the carrier on the defect, and don't show that it glows. A width is at half height, for a Gaussian. It takes one vibration along the line for all those in the cell, and so is narrower than they would give wherever soft and stiff ones both take part. A cross-section is for direct capture by many phonons alone, into one final structure, and is the coefficient over √(3kT/m), with the density-of-states mass. It leaves out capture through excited or hydrogen-like states, other vibrations, Auger capture and light, so a real one can be far larger. The carrier is taken to be in its band, though many oxides trap holes by themselves. A host's atom between the sites, with an empty site beside it, has sometimes just swung aside by about 1 Å, with its bonds whole. A small v is a vacancy.", "notes_with_values_in_HSE06_unless_they_name_another_method": ["Some of these results are doubtful; see the notes after them."], "band_gap_eV": {"HSE06": 5.77, "DD-r²SCAN": 6.95, "HISS": 6.62, "r²SCAN": 4.99}, "level_above_valence_band_eV": {"HSE06": 1.41, "DD-r²SCAN": 2.05, "HISS": 1.97, "r²SCAN": 0.89}, "distance_between_the_minima_u½Å": {"HSE06": 1.01, "DD-r²SCAN": 1.02, "HISS": 1.01, "r²SCAN": 0.99}, "longest_move_of_an_atom_Å": {"HSE06": 0.1, "DD-r²SCAN": 0.1, "HISS": 0.1, "r²SCAN": 0.1}, "part_of_each_relaxation_energy_from_ions_beyond_the_cell_eV": 0.21, "states": [{"charge": 1, "net_spin_μB": 1, "structure_in_HSE06": "One C lies on a 3-fold site of N, with 1 P at 1.74 Å and 2 Si at 1.85 Å. One P lies on a 4-fold site of Si, with 3 N at 1.66 Å and 1 C at 1.74 Å. Those two atoms are 1.74 Å apart.", "relaxation_energy_eV": {"HSE06": 0.83, "DD-r²SCAN": 0.89, "HISS": 0.92, "r²SCAN": 0.76}, "phonon_energy_meV": {"HSE06": 70, "DD-r²SCAN": 73, "HISS": 75, "r²SCAN": 69}, "Huang_Rhys_factor": {"HSE06": 10.0, "DD-r²SCAN": 11.0, "HISS": 11.0, "r²SCAN": 9.5}}, {"charge": 0, "net_spin_μB": 0, "structure_in_HSE06": "One C lies on a 3-fold site of N, with 1 P at 1.65 Å and 2 Si at 1.78 Å. One P lies on a 4-fold site of Si, with 1 C at 1.65 Å and 3 N at 1.69 Å. Those two atoms are 1.65 Å apart.", "relaxation_energy_eV": {"HSE06": 0.88, "DD-r²SCAN": 0.93, "HISS": 0.95, "r²SCAN": 0.84}, "phonon_energy_meV": {"HSE06": 76, "DD-r²SCAN": 79, "HISS": 80, "r²SCAN": 76}, "Huang_Rhys_factor": {"HSE06": 10.0, "DD-r²SCAN": 11.0, "HISS": 11.0, "r²SCAN": 10.0}}], "electron_capture": {"reaction": "C_N–P_Si(+1) + e⁻ → C_N–P_Si(0)", "centre": "attractive", "energy_released_eV": {"HSE06": 4.36, "DD-r²SCAN": 4.9, "HISS": 4.66, "r²SCAN": 4.1}, "barrier_on_the_curves_eV": {"HSE06": "over 2.5", "DD-r²SCAN": "over 2.5", "HISS": "over 2.5", "r²SCAN": "over 2.5"}, "Marcus's_barrier_eV": {"HSE06": "over 2.5", "DD-r²SCAN": "over 2.5", "HISS": "over 2.5", "r²SCAN": "over 2.5"}, "emitted_light_eV": {"HSE06": 3.48, "DD-r²SCAN": 3.97, "HISS": 3.71, "r²SCAN": 3.26}, "its_width_at_0_K_eV": {"HSE06": 0.65, "DD-r²SCAN": 0.67, "HISS": 0.68, "r²SCAN": 0.64}, "absorbed_light_that_frees_the_carrier_eV": {"HSE06": 5.18, "DD-r²SCAN": 5.79, "HISS": 5.57, "r²SCAN": 4.86}, "doubts_on_the_cross_section": "In HSE06 the capture releases over three times its relaxation energy, where one vibration gives far too little, and other routes usually take over. The coupling along the line is very weak, as it is where symmetry forbids it, so other vibrations, or a band just past the edge, may carry the capture. An attractive centre often captures much faster through its hydrogen-like states.", "direct_multiphonon_cross_section_at_300_K_cm²": {"HSE06": "under 1e-24", "DD-r²SCAN": "under 1e-24", "HISS": "under 1e-24", "r²SCAN": "under 1e-24"}, "in_HSE06": {"coupling_eV_per_u½Å": 0.0005, "coupling_taken_at": "C_N–P_Si(0)", "Sommerfeld_factor_at_300_K": 14.0}}, "hole_capture": {"reaction": "C_N–P_Si(0) + h⁺ → C_N–P_Si(+1)", "centre": "neutral", "energy_released_eV": {"HSE06": 1.41, "DD-r²SCAN": 2.05, "HISS": 1.97, "r²SCAN": 0.89}, "barrier_rests_on_an_extended_curve_in": "r²SCAN", "barrier_on_the_curves_eV": {"r²SCAN": 0.01}, "Marcus's_barrier_eV": {"HSE06": 0.09, "DD-r²SCAN": 0.36, "HISS": 0.29, "r²SCAN": 0.0}, "emitted_light_eV": {"HSE06": 0.58, "DD-r²SCAN": 1.16, "HISS": 1.05, "r²SCAN": 0.13}, "its_width_at_0_K_eV": {"DD-r²SCAN": 0.65, "HISS": 0.67}, "absorbed_light_that_frees_the_carrier_eV": {"HSE06": 2.29, "DD-r²SCAN": 2.98, "HISS": 2.92, "r²SCAN": 1.73}, "direct_multiphonon_cross_section_at_300_K_cm²": {"HSE06": 1.5e-15, "DD-r²SCAN": 2.7e-17, "HISS": 8.7e-17, "r²SCAN": 8.2e-15}, "its_range_among_the_hybrids_in_decades": 1.7, "in_HSE06": {"coupling_eV_per_u½Å": 0.063, "coupling_taken_at": "C_N–P_Si(+1)", "Sommerfeld_factor_at_300_K": 1.0, "coefficient_at_300_K_cm³_per_s": 1.8e-08, "cross_section_cm²": {"150 K": 2e-15, "450 K": 1.5e-15}, "its_activation_energy_near_300_K_eV": -0.01}}, "agreement_between_methods": {"the_level_lies": {"in the gap's lower half": "HSE06, DD-r²SCAN, HISS and r²SCAN"}, "the_lower_barrier_on_the_curves_is": {"the hole's": "HSE06, DD-r²SCAN, HISS and r²SCAN"}, "the_electron's_capture_is": {"inverted": "HSE06, DD-r²SCAN, HISS and r²SCAN"}, "the_hole's_capture_is": {"inverted": "HSE06, DD-r²SCAN, HISS and r²SCAN"}, "range_of_λ_among_the_hybrids_as_percent_of_its_mean": 9}, "atoms_in_HSE06": {"orbital_that_takes_the_carrier": "By Löwdin's projections at x = 0.5 and one k-point, which can make like atoms differ, it has 62% on C1 (mostly p), 6% on N4 (mostly p) and 6% on N5 (mostly p), and 2% on the half of the atoms that is furthest from the defect.", "bonds_and_near_distances_that_change_most_Å_from_+1_to_0": ["C1–P1 1.744 → 1.654", "Si1–C1 1.846 → 1.776", "Si2–C1 1.849 → 1.781", "N2–P1 1.658 → 1.692", "N3–P1 1.658 → 1.692", "N1–P1 1.658 → 1.685"], "columns": "atom | place at x = 0, in Å from the defect's middle | move to x = 1, in Å | moments at x = 0 and 1, in μB | Bader charges likewise", "nearest_atoms": ["C1 | -0.80 -0.35 0.00 | 0.00 0.01 0.00 | 0.55 0.00 | -2.14 -2.71", "P1 | 0.80 0.35 0.00 | -0.08 -0.04 0.00 | 0.08 0.00 | 3.44 3.41", "N1 | 0.62 2.00 0.00 | -0.01 -0.01 0.00 | 0.00 0.00 | -2.32 -2.32", "N2 | 1.59 -0.10 -1.39 | 0.01 0.00 0.00 | 0.02 0.00 | -2.30 -2.31", "N3 | 1.59 -0.10 1.39 | 0.01 0.00 0.00 | 0.02 0.00 | -2.30 -2.31", "Si1 | -2.30 0.71 0.00 | 0.06 -0.03 0.00 | 0.05 0.00 | 3.14 3.13", "Si2 | -1.04 -2.19 0.00 | 0.00 0.07 0.00 | 0.05 0.00 | 3.14 3.13", "N4 | -0.86 -0.38 2.82 | 0.00 0.00 0.10 | 0.06 0.00 | -2.35 -2.39", "N5 | -0.86 -0.38 -2.82 | 0.00 0.00 -0.10 | 0.06 0.00 | -2.35 -2.39"]}, "curves_in_HSE06": {"columns": "x | Q in u½Å | the cell's energy in eV above its own minimum, of C_N–P_Si(+1) | of C_N–P_Si(0). Brackets mark a point that the curve leaves out, as one charge's electrons are changing their state there or before it, and a dash one that wasn't obtained.", "points": ["-2.13 | -2.16 | 2.590 | 5.944", "-1.55 | -1.57 | 1.392 | 4.056", "-1.00 | -1.01 | 0.594 | 2.573", "-0.48 | -0.48 | 0.137 | 1.438", "0.00 | 0.00 | 0.000 | 0.673", "0.25 | 0.25 | 0.038 | 0.383", "0.50 | 0.51 | 0.154 | 0.172", "0.75 | 0.76 | 0.347 | 0.044", "1.00 | 1.01 | 0.619 | 0.000", "1.45 | 1.47 | 1.296 | 0.146", "1.91 | 1.93 | (2.151) | 0.609", "2.36 | 2.39 | – | 1.411", "2.83 | 2.86 | – | 2.613"]}, "host_crystal": {"primitive_cell_Å": ["0.0000 0.0000 -2.9061", "3.8027 -6.5865 0.0000", "-7.6055 0.0000 0.0000"], "supercell_matrix": [[0, 2, 1], [0, 1, -1], [-4, -1, 0]], "nearest_image_Å": 13.2, "means_over_directions_in_r²SCAN": {"optical_permittivity": 4.02, "static_permittivity": 7.75, "mean_longitudinal_optical_phonon_meV": 130}, "masses_of_one_band_and_valley_in_HSE06": {"electron": {"density_of_states": 0.71, "harmonic_mean": 0.47}, "hole": {"density_of_states": 1.0, "harmonic_mean": 0.96}}}, "notes_on_the_results": {"notes_with_values_in_HSE06_unless_they_name_another_method": ["This C_N–P_Si(0) lies 0.39 eV above the lowest that was found at that charge, which lies on site 2 of N's 2 kinds (3 Si at a mean 1.74 Å in the crystal). The level between the two charges' lowest states, which needs a change of site, is at 1.02 eV from the valence band's edge."]}, "run_times": ["HSE06 relaxation and search for lower electronic states in our DFT code, 4 runs (168 atoms): 17 to 21 s each on one H100.", "HSE06 in our DFT code: both charges' relaxations, the points of both curves, and the searches for lower electronic states (168 atoms): 114 s on one H100.", "HSE06 relaxation of the perfect supercell, and band edges in the primitive cell, in our DFT code (168 atoms): 27 s on one H200.", "HSE06 electron–phonon couplings with the band edges in our DFT code (168 atoms): 95 s on one H100.", "DD-r²SCAN in our DFT code: both charges' relaxations, the points of both curves, and the searches for lower electronic states (168 atoms): 145 s on one H100.", "DD-r²SCAN relaxation of the perfect supercell, and band edges in the primitive cell, in our DFT code (168 atoms): 17 s on one H200.", "HISS in our DFT code: both charges' relaxations, the points of both curves, and the searches for lower electronic states (168 atoms): 179 s on one H100.", "HISS relaxation of the perfect supercell, and band edges in the primitive cell, in our DFT code (168 atoms): 37 s on one H200.", "r²SCAN in our DFT code: both charges' relaxations, the points of both curves, and the searches for lower electronic states (168 atoms): 563 s on 32 vCPUs (AMD EPYC 9755).", "r²SCAN relaxation of the perfect supercell, and band edges in the primitive cell, in our DFT code (168 atoms): 12 s on 32 vCPUs (AMD EPYC)."]}